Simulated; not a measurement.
{"formula": "Ta2AlC", "space_group": "P6_3/mmc", "property": "the elastic constants, and the bulk, shear and Young's moduli", "method": {"name": "small strains, starting from the crystal as relaxed in r²SCAN", "program": "our DFT code", "run_in": "r²SCAN", "as_run": ["Our DFT code strained the relaxed crystal, in r²SCAN."], "in_general": "The cell is strained slightly along each independent direction, its atoms are relaxed, and the elastic constants are read from the stresses, in the ground state's own method and magnetic order. The moduli are Hill's means for a dense polycrystal at 0 K. They say how a perfect crystal gives at first, and nothing of when it yields or breaks. Our DFT code, VASP or ABINIT gives the forces and stresses, and our own scripts fit the constants to them. Outside our DFT code they also relax the atoms, and they correct VASP's stress for its cutoff."}, "notes": ["Our DFT code strained the relaxed crystal, in r²SCAN."], "values": {"bulk_modulus_in_GPa": 208, "shear_modulus_in_GPa": 129, "Young's_modulus_in_GPa": 321}, "structure": {"cell": {"a": 3.075, "c": 13.932}, "sites": [["Ta", "4f", "1/3", "2/3", 0.5904], ["Al", "2c", "1/3", "2/3", 0.25], ["C", "2a", 0, 0, 0]], "relaxed_in": "r²SCAN", "starting_structure": "a calculated one from the Materials Project"}, "notes_on_the_results": {"notes": ["Elastic constants in GPa (atoms relaxed under strains of about 2%, x along a and y in the plane of a and b): C₁₁ = 359, C₁₂ = 134, C₁₃ = 134, C₃₃ = 350, C₄₄ = 162.", "A polycrystal, by Hill's mean: bulk modulus 208 GPa, shear modulus 129 GPa, Young's modulus 321 GPa, Poisson's ratio 0.24."]}, "run_times": {"this_calculation": ["Our DFT code, r²SCAN relaxation in a fixed cell for the elastic constants, 2 runs (8 atoms, 2,420 k-points): 36 s (4 steps) and 40 s (3 steps) on 4 vCPUs.", "Our DFT code, r²SCAN relaxation in a fixed cell for the elastic constants, 2 runs (8 atoms, 2,420 k-points): 52 s (5 steps) and 53 s (4 steps) on 16 vCPUs.", "Together these used 33 vCPU-minutes."]}}